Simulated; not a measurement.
{"formula": "Cu3Au12Al", "space_group": "P4/mmm", "property": "Mössbauer parameters", "of": {"nucleus": "197Au"}, "method": {"name": "r²SCAN", "program": "dft", "known_error": "Those of linear gold(I) were 11 to 38% too small, and those of square-planar gold(III) up to 1.9 mm/s off, most of all where the measured one is near zero."}, "notes": ["Spin–orbit coupling is left out, which can move the gradients at and beside Au. In our tests it moved some heavy elements' by next to nothing, and Bi's in Bi₂Se₃ by over half."], "caution": "Some of these results are doubtful; see the notes after them.", "values": {"sites": {"Au1": {"isomer_shift_mm_per_s": null, "quadrupole_splitting_mm_per_s": -0.54, "Vzz_1e21_V_per_m2": -5.07, "asymmetry": 0, "Vzz_axis": "along c"}, "Au2": {"isomer_shift_mm_per_s": null, "quadrupole_splitting_mm_per_s": -1.11, "Vzz_1e21_V_per_m2": -10.4, "asymmetry": 0, "Vzz_axis": "along c"}, "Au3": {"isomer_shift_mm_per_s": null, "quadrupole_splitting_mm_per_s": -0.53, "Vzz_1e21_V_per_m2": -4.96, "asymmetry": 0, "Vzz_axis": "along c"}, "Au4": {"isomer_shift_mm_per_s": null, "quadrupole_splitting_mm_per_s": -0.62, "Vzz_1e21_V_per_m2": -5.84, "asymmetry": 0.07, "Vzz_axis": "at right angles to c"}, "Au5": {"isomer_shift_mm_per_s": null, "quadrupole_splitting_mm_per_s": -0.75, "Vzz_1e21_V_per_m2": -7.07, "asymmetry": 0.08, "Vzz_axis": "at right angles to c"}}}, "structure": {"cell": {"a": 4.029, "c": 16.047}, "sites": [["Cu", "1a", 0, 0, 0], ["Cu", "2g", 0, 0, 0.2468], ["Au", "1c", 0.5, 0.5, 0], ["Au", "1d", 0.5, 0.5, 0.5], ["Au", "2h", 0.5, 0.5, 0.2483], ["Au", "4i", 0, 0.5, 0.1239], ["Au", "4i", 0, 0.5, 0.3735], ["Al", "1b", 0, 0, 0.5]], "relaxed_in": "r²SCAN", "starting_structure": "a calculated one from the Alexandria database"}, "ground_state": {"method": "r²SCAN", "program": "dft", "energy_above_hull_meV_per_atom": 36, "magnetic_order": "none"}, "notes_on_the_results": {"notes": ["The parameters are for atoms at rest. Velocities are for the γ ray of 77.3 keV. The splitting has the sign of eQVzz, for the ground level's tabulated quadrupole moment Q of +547 mb (Stone, IAEA, INDC(NDS)-0833, 2021). A site's number counts its element's sites in the structure's order.", "At Au1 the isomer shift comes out as +0.14 mm/s.", "At Au1, a coarser mesh of k-points changes the quadrupole splitting by 0.05 mm/s.", "At Au2 the isomer shift comes out as +0.54 mm/s.", "At Au3 the isomer shift comes out as +0.11 mm/s.", "At Au3, a coarser mesh of k-points changes the quadrupole splitting by 0.04 mm/s.", "At Au4 the isomer shift comes out as +0.18 mm/s.", "At Au5 the isomer shift comes out as +0.24 mm/s.", "At Au5, a coarser mesh of k-points changes the quadrupole splitting by 0.05 mm/s.", "By Löwdin's projections in the DFT code, Au2's d orbitals hold 9.69 electrons, and dxy + dx²−y² − (dxz + dyz)/2 − dz² is −0.04, with z along the axis of Vzz; Au4's d orbitals hold 9.76 electrons, and dxy + dx²−y² − (dxz + dyz)/2 − dz² is +0.02, with z along the axis of Vzz; Au5's d orbitals hold 9.72 electrons, and dxy + dx²−y² − (dxz + dyz)/2 − dz² is −0.01, with z along the axis of Vzz. These counts move charge from anions to cations, so they compare only between sites with like neighbours, and to about 0.03 electron. A positive imbalance makes Vzz more positive, but uneven p orbitals, which aren't counted, often outweigh it.", "The isomer shift is against a source in Pt, from the density at the nucleus by a straight line that is fitted to the measured shifts of 12 sites. It misses those by nearly a fifth of their range, so the shift isn't given as a value."]}, "run_times": {"this_property": ["r²SCAN single point with electric field gradients (16 atoms, 726 k-points): 2.2 min on 4 vCPUs (Intel Xeon).", "r²SCAN single point with electric field gradients on a coarser k-mesh as a check (16 atoms, 324 k-points): 28 s on 4 vCPUs (Intel Xeon).", "r²SCAN single point (16 atoms, 864 k-points): 47 s on 16 vCPUs (Intel Xeon).", "Together these used 23 vCPU-minutes."]}}